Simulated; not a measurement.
{"material": "amorphous Sb₅S₇₃Te₂₂", "nominal_atomic_percent": {"S": 73.0, "Sb": 5.0, "Te": 22.0}, "how_its_cells_were_made": "A learned potential (a NEP) cooled 6 melts of about 100 atoms (starting temperature 1200 K) at 0.7 K/ps, under 0.3 GPa, and another, PET-MAD, annealed them. VASP, in r²SCAN+rVV10 without spin, then relaxed each glass's atoms and volume at 0 K. The melts were cooled under a load, which was chosen to bring six trial glasses near their measured densities. So fast a quench leaves more disorder than a real glass has, and the composition may really crystallise or unmix.", "cell": "Number 3 of 6. One cell's values scatter about the glass's.", "atoms_in_the_cell": {"S": 72, "Sb": 4, "Te": 22}, "structure": {"method": "A learned potential's quench, last relaxed in r²SCAN+rVV10 by our DFT code.", "cubic_cell_side_angstrom": 14.122, "positions_angstrom": {"S": [[7.04, 13.97, 13.53], [13.55, 3.47, 10.54], [9.93, 6.68, 4.84], [2.58, 10.95, 5.81], [11.34, 1.6, 12.13], [3.94, 6.58, 0.79], [4.65, 3.44, 3.71], [10.09, 0.29, 11.11], [10.54, 0.09, 2.16], [8.55, 6.38, 6.36], [2.56, 1.29, 9.06], [4.3, 13.8, 4.46], [2.89, 4.23, 7.67], [0.72, 0.23, 5.6], [9.46, 10.3, 2.84], [6.61, 8.7, 8.03], [1.25, 8.07, 5.07], [14.11, 3.11, 3.51], [13.43, 11.17, 7.57], [11.89, 12.19, 4.55], [3.06, 7.11, 11.96], [11.56, 3.34, 11.01], [4.7, 5.2, 8.42], [13.96, 3.04, 0.14], [13.79, 2.78, 8.59], [2.66, 3.07, 9.8], [8.87, 1.78, 6.93], [5.71, 9.92, 12.81], [6.5, 10.98, 3.99], [7.05, 9.21, 11.47], [10.74, 7.65, 8.72], [1.99, 0.82, 12.49], [7.93, 6.71, 0.17], [8.09, 10.07, 7.5], [8.96, 5.4, 1.44], [2.28, 6.62, 10.13], [7.01, 1.44, 12.02], [3.06, 2.72, 6.49], [0.16, 7.65, 6.78], [7.23, 11.88, 7.58], [5.74, 0.43, 8.48], [13.77, 4.53, 4.9], [4.2, 10.53, 1.57], [9.22, 7.52, 10.06], [5.99, 11.67, 2.19], [5.06, 13.61, 13.88], [8.39, 10.74, 11.04], [13.12, 3.96, 1.72], [5.17, 2.27, 12.11], [0.35, 0.9, 8.77], [7.81, 9.38, 3.53], [2.31, 1.44, 1.96], [6.71, 6.01, 5.58], [12.31, 6.49, 9.44], [4.03, 9.05, 2.91], [10.51, 4.75, 4.34], [11.28, 7.84, 0.67], [0.13, 11.67, 13.16], [0.78, 7.87, 1.58], [2.92, 10.13, 7.7], [11.88, 4.1, 5.7], [1.51, 12.22, 9.85], [8.04, 5.85, 9.68], [7.56, 4.44, 2.55], [8.24, 4.57, 11.28], [5.1, 7.38, 2.22], [11.1, 11.12, 13.92], [10.12, 1.97, 1.52], [7.3, 0.74, 3.27], [3.76, 6.98, 8.64], [11.46, 13.84, 7.75], [10.71, 1.56, 7.9]], "Sb": [[4.11, 14.11, 11.54], [5.71, 1.6, 5.05], [0.69, 9.41, 8.58], [2.86, 13.34, 6.4]], "Te": [[12.68, 10.15, 5.46], [11.68, 5.97, 13.37], [12.19, 13.24, 0.59], [11.25, 12.63, 9.98], [8.87, 11.04, 0.5], [4.35, 2.68, 1.47], [1.88, 13.49, 0.8], [1.95, 9.25, 12.58], [12.76, 7.74, 2.6], [7.12, 12.61, 10.0], [13.12, 7.46, 11.49], [0.18, 13.3, 11.44], [1.84, 5.6, 1.82], [7.19, 2.29, 8.59], [5.36, 8.06, 6.08], [7.53, 2.18, 1.38], [1.46, 4.67, 13.22], [2.82, 6.25, 4.67], [3.88, 10.8, 11.36], [13.81, 13.46, 3.6], [1.59, 11.58, 2.9], [6.6, 5.28, 12.91]]}}, "density": {"method": "The volume that VASP's r²SCAN+rVV10 gave after the learned potential's quench.", "known_error": "It was about 4% under the measured density in 32 chalcogenide glasses and films.", "g_per_cm3": 3.3}, "thermal_conductivity": {"method": "Calculated by the harmonic theory of Allen and Feldman, in r²SCAN+rVV10 without spin, by our plane-wave PAW DFT code. That relaxed the cell's atoms again at its volume, to 0.003 eV/Å, and found its force constants by perturbation theory, at 300 eV and Γ. They were interpolated to 4×4×4 wavevectors, with the long-ranged forces of the Born charges. A mode's diffusivity sums its couplings to the others by the heat flux, and we gave that sum's delta function a Gaussian's standard deviation of 0.48 meV, which is four spacings of the lower half of the modes. The modes have Bose–Einstein statistics, and the structure is frozen at every temperature. Anharmonicity, the long free paths of sound waves, any electrons' heat and a film's interfaces are left out.", "known_error": "It usually reads low, and it failed its check on changes. For about 35 chalcogenide glasses and films at room temperature, it gave a median of about 0.75 of the measured value, and 0.6 to 1.15 for eight in ten. Most bulk selenides read about 0.7, as did Ge₂Sb₂Te₅, the best-measured film, while one laboratory's films and two Te-rich glasses mostly read high. It followed the changes among bulk Ge–Ga–Se glasses, but among like tellurides it did worse than assuming none. Other temperatures are unchecked, and many such glasses soften or crystallise below 600 K.", "cautions": ["Some of these results are doubtful; see the notes after them."], "at_300_k_w_per_m_k": 0.143, "along_x_y_and_z_at_300_k_w_per_m_k": [0.155, 0.127, 0.148], "by_temperature_w_per_m_k": {"100 K": 0.131, "150 K": 0.138, "200 K": 0.141, "250 K": 0.142, "300 K": 0.143, "400 K": 0.144, "500 K": 0.145, "600 K": 0.145}, "notes_on_the_results": {"cautions": ["In this cell, some interpolated modes away from Γ are imaginary, and are left out."]}}, "dielectric_response": {"method": "Perturbation theory in r²SCAN+rVV10 by our DFT code, on one shifted k-point, with the ions' part from the harmonic modes at Γ. One soft mode can dominate that part in a cell.", "known_error": "These weren't checked against measurements, and defect levels in a quenched cell's gap can inflate them. In 99 chalcogenide cells the electronic constant was a median 6% above that of a method in VASP, and the static one 9%.", "electronic_dielectric_constant": 8.23, "static_dielectric_constant": 16.1, "mean_born_charges_e": {"S": -0.47, "Sb": 2.97, "Te": 1.01}}, "run_times": ["r²SCAN+rVV10 relaxation, perturbation theory with a field and Allen–Feldman sums in our DFT code (98 atoms): 527 s on 16 vCPUs (AMD EPYC)."]}